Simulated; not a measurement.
{"formula": "BaSrMgSbP", "space_group": "Cmc2_1", "property": "Pockels effect", "method": {"name": "r²SCAN perturbation theory for χ⁽²⁾, the Raman tensors and the Born charges, and r²SCAN+rVV10 finite displacements for the vibrations at Γ, in a clamped cell at 0 K and at low optical frequency", "program": "The DFT code, with our own scripts for combining those by Veithen, Gonze and Ghosez's formula", "known_error": "In our tests on three crystals whose gaps in r²SCAN are under 1.5 eV, CdSe's r was 0.9 times the measured one, GaAs's 1.4 times, and CuCl's had the wrong sign."}, "notes": ["r is in Voigt's notation, with x, y and z along a, b and c. Symmetry gives the entries that aren't listed, and all change sign in the inverted crystal.", "Each largest value is over all polarisations of the light and directions of the field. The field's sense, which isn't given, is the one that makes r positive, and its parts' signs follow that.", "A field E changes the refractive index n by −n³rE/2.", "The values leave out spin–orbit coupling.", "The remaining notes are on the crystal's structure and ground state.", "Without spin–orbit coupling, a narrow gap in r²SCAN+rVV10 of a compound of Sb, Te, Hg or Tl can be too wide as well as too narrow."], "values": {"largest_r_pm_per_V": 4.51, "largest_n3r_pm_per_V": 105, "largest_n3r_over_the_permittivity_along_the_field_pm_per_V": 6.87, "of_the_largest_r": {"light_polarised": "along c", "field": "along c", "electrons_part_pm_per_V": 1.85, "ions_part_pm_per_V": 2.66, "clamped_permittivity_along_the_field": 15.3, "vibrations_that_give_most": [{"frequency_cm-1": 132, "part_pm_per_V": 1.24, "kinetic_energy": "62% on Sr and 35% on Sb"}, {"frequency_cm-1": 233, "part_pm_per_V": 0.57, "kinetic_energy": "77% on P and 19% on Mg"}, {"frequency_cm-1": 46, "part_pm_per_V": 0.44, "kinetic_energy": "50% on Ba and 36% on Sb"}]}, "r_pm_per_V": {"r33": 4.51, "r42": -1.02, "r13": -0.62, "r51": -0.38, "r23": 0.35}, "electrons_parts_pm_per_V": {"r33": 1.85, "r42": -0.02, "r13": -0.03, "r51": -0.03, "r23": -0.02}, "ions_parts_pm_per_V": {"r33": 2.66, "r42": -1.0, "r13": -0.59, "r51": -0.35, "r23": 0.37}, "refractive_indices_for_light_polarised": {"along a": 2.833, "along b": 2.806, "along c": 2.853}}, "structure": {"cell": {"a": 4.579, "b": 17.342, "c": 8.055}, "sites": [["Ba", "4a", 0, 0.2185, 0], ["Sr", "4a", 0, 0.0365, 0.3668], ["Mg", "4a", 0, 0.4062, 0.2059], ["Sb", "4a", 0, 0.4329, 0.572], ["P", "4a", 0, 0.1592, 0.6277]], "relaxed_in": "r²SCAN+rVV10", "starting_structure": "a calculated one from the Open Quantum Materials Database"}, "ground_state": {"method": "r²SCAN+rVV10", "program": "dft", "energy_above_hull_meV_per_atom": 19, "magnetic_order": "none"}, "notes_on_the_results": {"notes": ["The electrons' response keeps r²SCAN's own gap, which is about 1.0 eV on its k-mesh, though a mesh can miss the band edges. The cell is clamped, as above its acoustic resonances, so the part that a piezoelectric strain adds is left out.", "The product n³r is largest for about the same light and field as r.", "The ratio of n³r to the clamped permittivity along the field is largest for about the same light and field as r."]}, "run_times": {"this_property": ["r²SCAN DFPT Raman tensors and χ⁽²⁾ with their ground state (10 atoms, 75 k-points, 1,183-point k-mesh for the density and further k-points of its own for the field's response): 12 min on 16 vCPUs (Intel Xeon).", "r²SCAN+rVV10 finite-difference Γ-point phonons with their ground state (10 atoms, 80 k-points): 73 s on 16 vCPUs (AMD EPYC).", "r²SCAN DFPT permittivity and Born charges with their ground state (10 atoms, 80 k-points, 640-point k-mesh for the density and further k-points of its own for the field's response): 97 s on 16 vCPUs (AMD EPYC).", "Together these used 3.8 vCPU-hours."]}}